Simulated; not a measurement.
{"formula": "SrEuCl2F2", "space_group": "P4mm", "property": "orbital make-up of the electronic states", "method": {"name": "r²SCAN, with Löwdin's projections of the states", "program": "our DFT code", "known_error": "In our tests on 61 crystals, our DFT code and VASP agreed within 0.05 eV on a centre and 1 point on a share nine times in ten, but another choice of orbitals often changes a share by 10 to 60% of itself, and typically moves a centre by 0.1 eV, or by 0.3 for an early metal's d and 0.7 for a metal's p."}, "notes": ["Our DFT code projects the states on free atoms' orbitals, made orthogonal by Löwdin's method, and our own script averages over energy, so counts and shares are approximate.", "A shell's centre is the mean energy of the middle 80% of its filled states, over all its element's atoms, and its marks are the means around their 10% and 90% points. Its count includes its share of the bonds, so a formally empty shell has one too.", "What a shell has below the lowest energy that is counted, as in the 2s bands of N, O and F, is left out, so its count can be short.", "Energies are from the valence-band top, and states are counted down to −12 eV. A shell may have gaps between its marks, so its centre is a mean and needn't be a level. Weight in a distant band can pull a mark far out, and the centre too.", "The shares of the highest filled and the lowest empty state are means over any states that are degenerate with them. Those within 0.3 eV can differ, since a flatter band nearby can outweigh that state.", "The rest of the states lies in shells that aren't named, such as most elements' outer s, or in no orbital, as between the atoms. Most metals' empty p shells aren't projected on, so their neighbours' counts and shares take in part of that weight.", "The empty d shell of Sr is projected on for the shares, and not for the counts.", "The d shells of Sr and Eu are wide enough to take in part of the neighbours' states, so their weight in the filled states can be too high.", "These states are calculated without spin–orbit coupling, which would split Eu 4f.", "The remaining notes are on the crystal's structure and ground state.", "r²SCAN can make the volume of a compound of divalent Eu 5% too small.", "r²SCAN puts europium's filled 4f states too high, so the real gap may be much wider than r²SCAN's.", "r²SCAN can choose the wrong magnetic order, or give one to a crystal that really has none."], "caution": "The crystal's structure or ground state is in some doubt; see the notes after the results.", "structure": {"cell": {"a": 4.106, "c": 6.98}, "sites": [["Sr", "1a", 0, 0, 0], ["Eu", "1b", 0.5, 0.5, 0.4053], ["Cl", "1a", 0, 0, 0.5536], ["Cl", "1b", 0.5, 0.5, 0.8445], ["F", "2c", 0.5, 0, 0.2008]], "relaxed_in": "r²SCAN", "starting_structure": "a calculated one from the Open Quantum Materials Database"}, "values": {"filled_shells": {"Eu 5d": {"electrons_per_atom": 0.8, "centre_eV": -6.9, "lower_mark_eV": -8.0, "upper_mark_eV": -4.6}, "Eu 4f": {"electrons_per_atom": 7.0, "centre_eV": -0.1, "lower_mark_eV": -0.2, "upper_mark_eV": 0.0}, "Cl 3p": {"electrons_per_atom": 5.6, "centre_eV": -5.76, "lower_mark_eV": -6.8, "upper_mark_eV": -5.2}, "F 2p": {"electrons_per_atom": 5.7, "centre_eV": -7.45, "lower_mark_eV": -8.0, "upper_mark_eV": -6.6}}, "shares_within_0.3_eV_of_the_valence_band_top_percent": {"Eu 4f": 99}, "shares_within_0.3_eV_of_the_conduction_band_bottom_percent": {"Eu 5d": 48, "Sr 4d": 30, "Eu 4f": 6, "F 2p": 1, "Cl 3p": 1, "the rest": 16}, "shares_of_the_highest_filled_state_percent": {"Eu 4f": 99, "F 2p": 1}, "shares_of_the_lowest_empty_state_percent": {"Eu 5d": 46, "Sr 4d": 30, "Eu 4f": 8, "the rest": 16}, "other_spins_edge_below_the_valence_band_top_eV": 4.96, "other_spins_edge_above_the_conduction_band_bottom_eV": 0.19, "top_and_bottom_have_opposite_spins": false}, "ground_state": {"method": "r²SCAN", "program": "our DFT code", "energy_above_hull_meV_per_atom": 0, "magnetic_order": "ferromagnetic", "kind_of_order_is_decided_in_this_method": false}, "notes_on_the_results": {"notes": ["The remaining notes are on the crystal's structure and ground state.", "The magnetic order is undecided, since the lowest states are too close to rank with confidence.", "The gap depends on the order: in r²SCAN and on the same k-points, another state, with opposed spins and no net moment, has a gap that is 0.07 eV wider."]}, "run_times": {"this_property": ["Our DFT code, r²SCAN single point with density of states, 2 runs (6 atoms, 144 k-points, 1,568-point k-mesh for the density of states, spin-polarised): 30 to 43 s each on 16 vCPUs (Intel Xeon).", "Of these, the runs added for the analysis of the shells (methods run: r²SCAN) used 8.0 vCPU-minutes.", "Of these, the runs added for the analysis of the band edges (methods run: r²SCAN) used 11 vCPU-minutes.", "A calculation may also rest on runs that weren't added for it."]}}